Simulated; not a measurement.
{"formula": "La2Ni3PtSb4", "space_group": "P-4m2", "property": "band gap", "method": {"name": "HSE06, without phonons or spin–orbit coupling, but for the values that name the coupling", "program": "dft", "known_error": "In our tests HSE06 closed several narrow gaps, of up to 0.3 eV, and an optical one of 0.75 eV. A zero can also be false where the real crystal has a lower symmetry."}, "structure": {"cell": {"a": 4.569, "c": 10.018}, "sites": [["La", "2g", 0, 0.5, 0.2436], ["Ni", "1a", 0, 0, 0], ["Ni", "2g", 0, 0.5, 0.6155], ["Pt", "1b", 0.5, 0.5, 0], ["Sb", "1c", 0.5, 0.5, 0.5], ["Sb", "1d", 0, 0, 0.5], ["Sb", "2g", 0, 0.5, 0.866]], "relaxed_in": "r²SCAN", "starting_structure": "a calculated one from the Alexandria database"}, "values": {"band_gap_eV": 0.0, "band_gap_with_spin_orbit_eV": 0.0}, "ground_state": {"method": "r²SCAN", "program": "dft", "energy_above_hull_meV_per_atom": 25, "band_gap_eV": 0.0, "band_gap_with_spin_orbit_eV": 0.0, "magnetic_order": "none"}, "notes_on_the_results": {"notes": ["When HSE06 is made self-consistent with spin–orbit coupling, there is still no gap."]}, "run_times": {"this_property": ["HSE06 single point with band energies (10 atoms, 72 k-points, bands at 8 k-points): 38 s on 16 vCPUs (AMD EPYC).", "r²SCAN+SOC single point with band energies (10 atoms, 128 k-points, with a search for the band edges over many further k-points): 45 s on 16 vCPUs (AMD EPYC).", "HSE06+SOC single point with band energies (10 atoms, 72 k-points, bands at 2 k-points): 3.5 min on 32 vCPUs (AMD EPYC).", "Together these used 2.3 vCPU-hours."]}}